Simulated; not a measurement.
{"formula": "BaPtAs", "space_group": "P2_13", "property": "phonon-limited electrical resistivity", "method": {"name": "An attempt at harmonic phonons and their coupling to the electrons by linear response in PBEsol, with spin–orbit coupling, and then at the Boltzmann equation, whose result our own script scales to the converged plasma energy", "program": "dft"}, "notes": ["The second relaxation and the linear response have no dispersion forces.", "The second relaxation has no spin–orbit coupling.", "It's in PBEsol since we don't run r²SCAN's linear response with spin–orbit coupling."], "caution": "Some of these results are doubtful; see the notes after them.", "values": {"resistivity_300K_microohm_cm": null}, "structure": {"cell": {"a": 6.728}, "sites": [["Ba", "4a", 0.1132, 0.1132, 0.1132], ["Pt", "4a", 0.4034, 0.4034, 0.4034], ["As", "4a", 0.8287, 0.8287, 0.8287]], "relaxed_in": "r²SCAN+rVV10", "starting_structure": "a calculated one from the Materials Project"}, "ground_state": {"method": "r²SCAN+rVV10", "program": "dft", "energy_above_hull_meV_per_atom": 0, "magnetic_order": "none"}, "notes_on_the_results": {"notes": ["No value is given. It is a semimetal or a poor metal, with a plasma energy of 1.3 eV in PBEsol, whose few carriers depend too much on the functional and the mesh.", "The run's numbers follow all the same. They may be far off.", "The DFT code relaxed the crystal again in PBEsol, where its volume is 1.3% smaller. Linear response gave its harmonic phonons and their coupling to the electrons, with spin–orbit coupling, on a mesh that stands for a supercell 12 Å wide. The electrons' smearing of 0.4 eV, with which the phonons were calculated, can hide a weak charge-density wave. For the sums over the Fermi surface, the phonons and their coupling were interpolated onto a much denser mesh.", "By the Boltzmann equation, phonons give a perfect crystal 195 μΩ cm at 300 K.", "Carriers, in PBEsol: a plasma energy of 1.34 eV, 0.28 states per eV per atom at the Fermi level, and a root mean square speed of 0.25 × 10⁶ m/s.", "Scattering: λ = 0.30, and λ_tr = 0.29 with each collision counted by how much it turns the current. Half of λ_tr comes from phonons under 10.2 meV. The lifetime, by Drude's formula, is 14.0 fs.", "In μΩ cm, the resistivity is 1207 λ_tr over the square of the plasma energy in eV, times 0.98 for how fully 300 K excites the phonons, and times 1.02 for the rest: the current favours the states that scatter least, and the bands change within kT of the Fermi level. With only the temperature and the phonons' excitation changed, as in Ziman's formula, it rises by 0.348% per K at 300 K, and falls to 38.9 μΩ cm at 77 K, where that formula errs high. Half of the resistivity at 77 K comes from phonons under 9.4 meV.", "The mean free path, weighted by the current, is 4.14 nm. A square wire 8 nm wide along an edge of the cubic cell would have 273 μΩ cm, if its walls scatter every electron diffusely. Wires in other directions may differ: in our two tests on cubic metals, they gave up to 7% more in NiAl, and about twice as much in ReO₃.", "By Drude's formula, the resistivity is scaled from the plasma energy on the Fermi surface's mesh to the converged one. The mean free path isn't scaled, and its change with the mesh isn't given. With an eighth of the points on the mesh for the Fermi surface, the resistivity comes out within 1%, and the wire's differs by under 1%. The density of states on the mesh for the Fermi surface is 5% below the converged one, so λ is probably about as much too low. The figure that is given for the states at the Fermi level is the converged one, and not the mesh's. The phonons' own mesh wasn't refined. At q = (0.5, 0, 0) and q = (0.5, 0.5, 0.5) in the reciprocal axes of the cell that is given, where a distortion would double the primitive cell, the phonons are merely interpolated, so an instability there could be missed.", "The remaining notes are on the crystal's structure and ground state.", "Only estimates put some other structures of this formula higher, so one may still be lower. They rest partly on a stored DFT result in the DFT code's r²SCAN, shifted by a fit to the scale of the DFT code's r²SCAN+rVV10, and partly on a structure that a learned potential relaxed, and DFT didn't."], "on_the_method": {"known_error": "In our tests on 16 heavy metals it gave 0.6 to 1.3 times the measured resistivities, and typically 0.85 times. Those runs had passed the checks that this one failed."}}, "run_times": {"this_property": ["PBEsol single point, 2 runs (12 atoms): 9 s (32 k-points) and 31 s (432 k-points) on 4 vCPUs (Intel Xeon).", "PBEsol relaxation (12 atoms, 128 k-points, 4 steps): 36 s on 4 vCPUs (Intel Xeon).", "PBEsol+SOC DFPT electron–phonon coupling with its ground state, Boltzmann resistivity and Eliashberg equations (12 atoms, 108 k-points, 4-point q-mesh, 2,048-point fine k- and q-mesh): 2.7 h on 60 vCPUs (Intel Xeon).", "Together these used 162 vCPU-hours."]}}